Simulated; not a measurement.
{"formula": "LaAuO", "space_group": "R-3m", "property": "refractive index and optical absorption", "method": {"name": "r²SCAN by independent particles, moved to HSE06's gap, without excitons, local fields, phonons or spin–orbit coupling", "program": "dft", "known_error": "In our tests on 54 crystals with direct gaps over 1.2 eV, it missed the refractive index measured below the gap by 3% on average, while Abbe numbers were about a quarter too high, and absorption near the edge was often only half the measured."}, "notes": ["r²SCAN misplaces the f levels of La, so the transitions from or to them are unreliable.", "Coordinates of k are in the reciprocal axes of the conventional cell."], "caution": "Some of these results are doubtful; see the notes after them.", "structure": {"cell": {"a": 4.087, "c": 26.454}, "sites": [["La", "6c", 0, 0, 0.1095], ["Au", "6c", 0, 0, 0.3613], ["O", "6c", 0, 0, 0.2001]], "relaxed_in": "r²SCAN", "starting_structure": "a calculated one from the Alexandria database"}, "values": {"refractive_index_at_long_wavelengths": 3.2, "electronic_permittivity": 10.2, "refractive_index_at_589_nm": 3.78, "refractive_index_at_589_nm_by_polarisation": {"across c": 3.61, "along c": 4.12}, "birefringence_at_long_wavelengths": 0.067, "birefringence_at_589_nm": 0.508, "abbe_number": null, "onset_of_direct_absorption_at_1_per_μm_eV": 1.74, "onset_above_band_gap_eV": 0.82, "onset_of_direct_absorption_at_10_per_μm_eV": 1.76, "direct_absorption_at_589_nm_per_μm": 18, "efficiency_of_an_ideal_solar_cell_0.5_μm_thick_by_direct_absorption_percent": 12.0}, "ground_state": {"method": "r²SCAN", "program": "dft", "energy_above_hull_meV_per_atom": 70, "magnetic_order": "none"}, "notes_on_the_results": {"notes": ["Every transition is moved up by 0.14 eV, which makes the least direct gap 1.74 eV, as in HSE06. The band gap in HSE06 is 0.92 eV, and without phonons nothing is absorbed between the two.", "The transition across r²SCAN's least direct gap, at a point near k = (0.42, 0.02, 1), is allowed: its Kane energy 2|p|²/m is 1.06 eV, as a mean over polarisations (1.6 across c and 0.00 along c).", "Up to 9 eV, the mean ε₂, smoothed by 0.1 eV, has peaks of 19 at 2.8 eV and 6.8 at 6.0 eV.", "Light of 589 nm lies above the direct gap, so the index there is the real part of a complex one, which we haven't tested and which can change fast with the wavelength. The mean index rises by 0.2347 from 656 to 486 nm, for an Abbe number of 11.9, which doesn't count, since the crystal absorbs at or near those wavelengths.", "Sunlight (AM1.5G) offers 52.1 mA/cm² above the band gap of 0.92 eV, of which a film 500 nm thick on a mirror, with no reflection at its front, absorbs 21.4 by direct transitions. With only the radiative loss of a perfect absorber with that gap, a film's efficiency would be 12.0%. With so indirect a gap a real film also absorbs with a phonon's help, as silicon does, and could be far more efficient.", "Spin–orbit coupling, which is left out, narrows the least direct gap by 0.06 eV, and may move the onsets by as much.", "The onsets share the error of HSE06's gap. In our tests on 27 semiconductors to which it gave under 1 eV, HSE06 missed the measured gap by 0.2 eV on average.", "The remaining notes are on the crystal's structure and ground state.", "The crystal lies 70 meV per atom above another structure of this formula, one from Alexandria in space group P4/nmm.", "In our tests on compounds of Rh, Ir, Pd, Pt or Au with oxygen or a halogen, so narrow a gap in r²SCAN was typically 45 to 65% narrower than HSE06's, which may itself be too wide."]}, "run_times": {"this_property": ["HSE06 single point with band energies (6 atoms, 121 k-points, bands at 4 k-points): 14 s on 16 vCPUs (AMD EPYC).", "r²SCAN single point with independent-particle optics (6 atoms, 338 k-points, 169-point k-mesh for the optics, 85 bands, k·p interpolation between the k-points): 27 s on 4 vCPUs (AMD EPYC).", "r²SCAN single point with independent-particle optics (6 atoms, 338 k-points, 1 k-point for the optics, 35 empty bands): 9 s on 4 vCPUs (AMD EPYC).", "Together these used 6.1 vCPU-minutes."]}}